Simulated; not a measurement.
{"formula": "Ni2ScTaO6", "space_group": "R3", "property": "lattice thermal conductivity", "of": {"temperature_K": 300}, "method": {"name": "the phonons' Boltzmann equation with three-phonon, four-phonon and isotope scattering but none by spins, and wave-like tunnelling between branches, on forces from r²SCAN+U", "program": "The DFT code, phono3py 4.13 and FourPhonon 1.3, with our own scripts for the force constants", "known_error": "In our test of r²SCAN near 300 K on 44 crystals that are bonded in three dimensions, it lay typically 13% above single crystals' measured values and 50% above polycrystals', and one in ten was off by a factor of 2. None of those was a metal or a magnet, or held hydrogen."}, "notes": ["The crystal is taken as perfectly ordered, and any mixing of its elements on one kind of site, as in a solid solution, would usually lower the conductivity, and greatly if their masses differ widely.", "The conductivity is a mean over directions, for the perfect lattice as it is at 0 K, whether or not that survives to this temperature.", "The force constants were fitted to the forces in 142 randomly displaced supercells, with Born charges found by perturbation theory with PBEsol+U, on the crystal as relaxed in that, with a U of 6.2 eV on Ni.", "The forces are those of the ferrimagnetic state that was calculated, at 0 K. Heat that the spins carry is left out, and so is their scattering of phonons. That scattering would lower the lattice's part, above all where the spins are disordered. In our test at 300 K, MnF₂, MnO and MnTe, and NiO and Fe₂O₃ with a U, came out at 0.7 to 1.4 times their measured conductivities, but Cr₂O₃ at 3.4 times.", "The strongest bonds set the cubic forces' share, which says little of a loosely held atom.", "The carriers' medians are weighted by the heat that each mode carries, and that of the free path needn't be the product of the other two. These medians follow whichever modes still carry the heat, so more scattering can raise them.", "Branches are counted from the lowest at each wavevector.", "The phonons' mesh has 1,089 wavevectors, and a listed mode's share of the heat is that of all its equivalent wavevectors together. The modes nearest Γ also stand for the longer waves that the mesh misses, so their shares, and those of the lowest frequencies, depend on the mesh.", "Tunnelling between branches is in the conductivity, and is left out of the shares of the heat and of the medians.", "An element's sites are numbered in the order in which the structure lists them.", "The heat capacity and the diffusivity too are the vibrations' alone.", "Wavevectors q are in the reciprocal axes of the conventional cell.", "The values leave out spin–orbit coupling.", "The remaining notes are on the crystal's structure and ground state.", "In our tests on oxides of divalent Mn or Ni, the gap in r²SCAN with a U was mostly too narrow, by up to 1.8 eV.", "r²SCAN+U can choose the wrong magnetic order, or give one to a crystal that really has none."], "structure": {"cell": {"a": 5.157, "c": 14.142}, "sites": [["Ni", "3a", 0, 0, 0], ["Ni", "3a", 0, 0, 0.4987], ["Sc", "3a", 0, 0, 0.7046], ["Ta", "3a", 0, 0, 0.2012], ["O", "9b", 0.0266, 0.3435, 0.2649], ["O", "9b", 0.0371, 0.6679, 0.769]], "relaxed_in": "r²SCAN+U (U = 2.4 eV on Ni)", "starting_structure": "a calculated one from the Alexandria database"}, "values": {"conductivity_W_per_m_K": 9.4, "conductivity_by_axis_W_per_m_K": {"a": 9.5, "b": 9.5, "c": 9.4}, "isotopically_pure_conductivity_W_per_m_K": 9.5, "conductivity_in_100_nm_grains_W_per_m_K": 5.0, "frequency_below_which_heat_is_carried_in_100_nm_grains_cm-1": {"50%": 82, "90%": 201}, "percent_of_heat_by_the_lowest_three_branches_in_100_nm_grains": 84, "lattice_thermal_diffusivity_mm2_per_s": 3.2, "isochoric_heat_capacity_MJ_per_m3_K": 2.94, "heat_carriers": {"median_free_path_nm": 84, "median_speed_km_per_s": 3.3, "median_lifetime_ps": 19, "percent_of_heat_capacity_that_carries_half_the_heat": 0.45}, "frequency_below_which_heat_is_carried_cm-1": {"50%": 61, "90%": 120}, "percent_of_heat_by_frequency_cm-1": {"0 to 25": 6, "25 to 50": 37, "50 to 75": 21, "75 to 100": 19, "100 to 125": 8, "125 to 150": 1, "150 to 175": 1, "175 to 200": 2, "200 to 225": 2, "over 225": 3}, "percent_of_heat_by_branch": {"1": 37, "2": 26, "3": 29, "4": 0, "5": 1, "6": 1, "7 to 30": 6}, "modes_that_carry_the_most_heat": [{"branch": 3, "at": "q = (1/11, 0, 0)", "equivalent_wavevectors": 6, "frequency_cm-1": 46, "speed_km_per_s": 6.6, "lifetime_ps": 53, "percent_of_heat": 8.5}, {"branch": 1, "at": "q = (1/11, 0, 0)", "equivalent_wavevectors": 6, "frequency_cm-1": 23, "speed_km_per_s": 3.4, "lifetime_ps": 140, "percent_of_heat": 6.0}, {"branch": 1, "at": "q = (0, 1/11, 1/3)", "equivalent_wavevectors": 6, "frequency_cm-1": 35, "speed_km_per_s": 3.3, "lifetime_ps": 110, "percent_of_heat": 4.3}, {"branch": 3, "at": "q = (0, 0, 1/3)", "equivalent_wavevectors": 2, "frequency_cm-1": 50, "speed_km_per_s": 6.2, "lifetime_ps": 63, "percent_of_heat": 4.0}, {"branch": 1, "at": "q = (1/11, 0, 1/3)", "equivalent_wavevectors": 6, "frequency_cm-1": 35, "speed_km_per_s": 3.3, "lifetime_ps": 89, "percent_of_heat": 3.7}, {"branch": 2, "at": "q = (1/11, 0, 0)", "equivalent_wavevectors": 6, "frequency_cm-1": 26, "speed_km_per_s": 3.8, "lifetime_ps": 53, "percent_of_heat": 2.9}, {"branch": 2, "at": "q = (0, 1/11, 1/3)", "equivalent_wavevectors": 6, "frequency_cm-1": 37, "speed_km_per_s": 3.5, "lifetime_ps": 64, "percent_of_heat": 2.9}, {"branch": 3, "at": "q = (1/11, 0, 1/3)", "equivalent_wavevectors": 6, "frequency_cm-1": 67, "speed_km_per_s": 6.1, "lifetime_ps": 18, "percent_of_heat": 2.5}], "heat_capacity_weighted_anharmonic_linewidth_percent_of_frequency": 1.8, "cubic_forces_at_classical_thermal_displacements_percent_of_harmonic": 16, "four_phonon_percent_of_heat_carrying_phonons_scattering": 3, "tunnelling_percent_of_conductivity": 3}, "ground_state": {"method": "r²SCAN+U", "program": "dft", "energy_above_hull_meV_per_atom": 39, "magnetic_order": "ferrimagnetic"}, "notes_on_the_results": {"notes": ["The conductivity would be 3% higher without four-phonon scattering, and unchanged in the relaxation-time approximation.", "Our own correction for the longest sound waves, which phono3py's mesh samples poorly, gives 16% of the conductivity.", "The grains' walls are taken to scatter every phonon. The conductivity in grains includes 0.30 W/(m K) of tunnelling, which was calculated again with the walls' scattering added to the modes' widths.", "Tunnelling isn't calculated again for the mean values without four-phonon scattering and with one isotope of each element, but is held at 0.30 W/(m K).", "By the fitted force constants, the lowest optical mode at Γ is 159 cm⁻¹, moving the atoms mostly along c, with 63% of its kinetic energy on Ni (61% on Ni2) and 30% on Ta; and the lowest mode of the waves that double the cell, at q = (0, 1/2, 1), is 97 cm⁻¹, with 67% of its kinetic energy on Ta, 15% on Ni and 11% on O. A mode can be low because its atoms are heavy, so these shares needn't show which atom is held most loosely.", "A separate calculation of its harmonic spectrum, by frozen waves, found no imaginary mode at its own wavevectors.", "The remaining notes are on the crystal's structure and ground state.", "Its opposed Ni moments are equal, as in an antiferromagnet, and it counts as ferrimagnetic only because no symmetry relates their sites."]}, "run_times": {"this_property": ["Drawing of randomly displaced supercells: 2 s on 4 vCPUs (Intel Xeon).", "r²SCAN+U single point, 110 runs (spin-polarised): from 9 s (50 atoms, 6 k-points) to 39 s (40 atoms, 12 k-points) on 16 vCPUs, summing to 33 min.", "r²SCAN+U single point, 36 runs (30 atoms, spin-polarised): from 27 s (9 k-points) to 55 s (12 k-points) on 4 vCPUs (Intel Xeon), summing to 23 min.", "PBEsol+U single point, 2 runs (10 atoms, spin-polarised): 14 s (98 k-points) and 19 s (7×7×7 k-mesh) on 4 vCPUs (Intel Xeon).", "PBEsol+U relaxation (10 atoms, 98 k-points, spin-polarised, 5 steps): 16 s on 4 vCPUs (Intel Xeon).", "PBEsol+U single point with band energies, 3 runs (10 atoms, 7×7×7 k-mesh, spin-polarised): from 44 s (bands at 30 k-points) to 61 s (bands at 93 k-points) on 4 vCPUs (Intel Xeon), summing to 2.5 min.", "PBEsol+U DFPT permittivity and Born charges with their ground state (10 atoms, 98 k-points, further k-points of its own for the field's response, spin-polarised): 32 s on 16 vCPUs (Intel Xeon).", "phono3py and FourPhonon, phonon Boltzmann transport with three-phonon scattering and randomly sampled four-phonon processes, after a fit of force constants to given forces (10 atoms, 1,089 three-phonon q-points): 5.7 min on 16 vCPUs (AMD EPYC).", "Together these used 12 vCPU-hours."]}}